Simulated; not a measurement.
{"formula": "Ba2RhAu3In4", "space_group": "P-4m2", "property": "electric field gradients and quadrupole couplings", "method": {"name": "r²SCAN", "program": "dft", "known_error": "These runs use's own PAW data, which differ from the ground state's."}, "notes": ["The gradients are for atoms at rest. Vzz is the tensor's principal value of largest size. A coupling is the size of eQVzz/h, for the isotope's tabulated quadrupole moment Q (Stone, IAEA, INDC(NDS)-0833, 2021). A site's number counts its element's sites in the structure's order.", "Spin–orbit coupling is left out, which can move the gradients at and beside Au and In. In our tests it moved some heavy elements' by next to nothing, and Bi's in Bi₂Se₃ by over half."], "caution": "Some of these results are doubtful; see the notes after them.", "values": {"sites": {"Ba": {"Vzz_1e21_V_per_m2": 0.79, "asymmetry": 0.0, "isotope": "137Ba", "quadrupole_coupling_size_MHz": 4.48, "highest_NQR_line_MHz": 2.24}, "Rh": {"Vzz_1e21_V_per_m2": 2.27, "asymmetry": 0.0}, "Au1": {"Vzz_1e21_V_per_m2": 17.0, "asymmetry": 0.0, "Vzz_axis": "along c", "isotope": "197Au", "quadrupole_coupling_size_MHz": 225, "highest_NQR_line_MHz": 112}, "Au2": {"Vzz_1e21_V_per_m2": -4.06, "asymmetry": 0.11, "Vzz_axis": "along c (towards a neighbouring In)", "isotope": "197Au", "quadrupole_coupling_size_MHz": 53.7, "highest_NQR_line_MHz": 26.9}, "In1": {"Vzz_1e21_V_per_m2": -3.98, "asymmetry": 0.0, "isotope": "115In", "quadrupole_coupling_size_MHz": 74.2, "highest_NQR_line_MHz": 12.4}, "In2": {"Vzz_1e21_V_per_m2": -4.37, "asymmetry": 0.0, "isotope": "115In", "quadrupole_coupling_size_MHz": 81.5, "highest_NQR_line_MHz": 13.6}, "In3": {"Vzz_1e21_V_per_m2": 3.77, "asymmetry": 0.27, "isotope": "115In", "quadrupole_coupling_size_MHz": 70.4, "highest_NQR_line_MHz": 11.7}}}, "structure": {"cell": {"a": 4.77, "c": 11.274}, "sites": [["Ba", "2g", 0, 0.5, 0.2389], ["Rh", "1a", 0, 0, 0], ["Au", "1b", 0.5, 0.5, 0], ["Au", "2g", 0, 0.5, 0.6363], ["In", "1c", 0.5, 0.5, 0.5], ["In", "1d", 0, 0, 0.5], ["In", "2g", 0, 0.5, 0.8847]], "relaxed_in": "r²SCAN", "starting_structure": "a calculated one from the Alexandria database"}, "ground_state": {"method": "r²SCAN", "program": "dft", "energy_above_hull_meV_per_atom": 62, "magnetic_order": "none"}, "notes_on_the_results": {"notes": ["By Löwdin's projections in the DFT code, Au1's d orbitals hold 9.64 electrons, and dxy + dx²−y² − (dxz + dyz)/2 − dz² is −0.02, with z along the axis of Vzz; Au2's d orbitals hold 9.64 electrons, and dxy + dx²−y² − (dxz + dyz)/2 − dz² is −0.01, with z along the axis of Vzz. These counts move charge from anions to cations, so they compare only between sites with like neighbours, and to about 0.03 electron. A positive imbalance makes Vzz more positive, but uneven p orbitals, which aren't counted, often outweigh it.", "The gradient at Au1 and Au2 is less sure than the known error says. Those of linear gold(I) were 11 to 38% too small, and those of square-planar gold(III) up to 1.9 mm/s off, most of all where the measured one is near zero.", "At Ba, Rh, In1, In2 and In3, a coarser mesh of k-points may change the gradient by up to a quarter, or by 0.04 × 10²¹ V/m² where it is small."]}, "run_times": {"this_property": ["r²SCAN single point with electric field gradients (10 atoms, 1,440 k-points): 66 s on 4 vCPUs (Intel Xeon).", "r²SCAN single point with electric field gradients on a coarser k-mesh as a check (10 atoms, 726 k-points): 1.9 min on 4 vCPUs (Intel Xeon).", "r²SCAN single point (10 atoms, 384 k-points): 50 s on 4 vCPUs (AMD EPYC).", "Together these used 16 vCPU-minutes."]}}